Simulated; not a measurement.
{"series": "Loss of L from WF6L as a neutral molecule, in the gas", "what_changes": "the ligand L", "about": "These values are gathered from the members' own records, and the series may have further members that aren't given here. A pair of members is compared in the methods that have both. The methods disagree on it if two put it in opposite orders, each by more than any stated margin, and it's otherwise too close to tell if one is within that margin. Signs are counted likewise. A percentage is null where the mean size is within the margin. Agreement between methods doesn't show that they're right.", "quantities": [{"quantity": "the reaction's enthalpy at 298 K, in kJ/mol", "methods_and_checks": ["Single points, in Gaussian bases, on PBE0-D3(BJ) structures, with shared vibrational and spin–orbit terms. CCSD(T) is in a triple-zeta basis, with MP2's correction to quadruple zeta. A member may never have been made. The check that follows covers only the members that are marked as within it. On 25 measured binding enthalpies of neutral ligands (mostly CO on transition metals, and amines and ethers on group 13), ωB97M-V is off by a mean of 13 kJ/mol (12%), and misses the marks that were set beforehand."], "members": [{"member": "WF6(CO) (L = CO, carbonyl)", "note": "It's within the check. In the lowest form found, CO is only loosely held, over 1.3 times the sum of the covalent radii from the centre.", "ωB97M-V": 0.9, "PBE0-D3(BJ)": 1.3, "r²SCAN-D4": 0.0, "ωB97M(2)": 0.9, "CCSD(T)": 1.0}, {"member": "WF6(PH3) (L = PH3, phosphine)", "note": "It's within the check. In the lowest form found, PH3 is only loosely held, over 1.3 times the sum of the covalent radii from the centre.", "ωB97M-V": 0.2, "PBE0-D3(BJ)": 1.4, "r²SCAN-D4": 0.6, "ωB97M(2)": 0.3, "CCSD(T)": 0.7}, {"member": "WF6(PMe3) (L = PMe3, trimethylphosphine)", "note": "It's within the check.", "ωB97M-V": 60.7, "PBE0-D3(BJ)": 65.8, "r²SCAN-D4": 64.7, "ωB97M(2)": 60.7, "CCSD(T)": 51.1}, {"member": "WF6(AsH3) (L = AsH3, arsine)", "note": "It's within the check. In the lowest form found, AsH3 is only loosely held, over 1.3 times the sum of the covalent radii from the centre.", "ωB97M-V": 0.0, "PBE0-D3(BJ)": 1.1, "r²SCAN-D4": 0.1, "ωB97M(2)": 0.4, "CCSD(T)": 1.0}, {"member": "WF6(NH3) (L = NH3, ammine)", "note": "It's within the check.", "ωB97M-V": 46.8, "PBE0-D3(BJ)": 45.4, "r²SCAN-D4": 47.2, "ωB97M(2)": 44.3, "CCSD(T)": 38.0}, {"member": "WF6(NH2Me) (L = NH2Me, methylamine)", "note": "It's within the check.", "ωB97M-V": 64.0, "PBE0-D3(BJ)": 60.6, "r²SCAN-D4": 64.8, "ωB97M(2)": 63.5, "CCSD(T)": 58.1}, {"member": "WF6(NHMe2) (L = NHMe2, dimethylamine)", "note": "It's within the check.", "ωB97M-V": 67.0, "PBE0-D3(BJ)": 60.1, "r²SCAN-D4": 66.5, "ωB97M(2)": 68.5, "CCSD(T)": 64.1}, {"member": "WF6(NMe3) (L = NMe3, trimethylamine)", "note": "It's within the check.", "ωB97M-V": 47.3, "PBE0-D3(BJ)": 37.2, "r²SCAN-D4": 45.7, "ωB97M(2)": 50.4, "CCSD(T)": 46.6}, {"member": "WF6(NCMe) (L = NCMe, acetonitrile)", "note": "It's within the check. In the lowest form found, NCMe is only loosely held, over 1.3 times the sum of the covalent radii from the centre.", "ωB97M-V": 4.4, "PBE0-D3(BJ)": 4.7, "r²SCAN-D4": 4.7, "ωB97M(2)": 4.8, "CCSD(T)": 5.4}, {"member": "WF6(OH2) (L = OH2, aqua)", "note": "It's within the check. In the lowest form found, OH2 is only loosely held, over 1.3 times the sum of the covalent radii from the centre.", "ωB97M-V": 3.3, "PBE0-D3(BJ)": 2.6, "r²SCAN-D4": 3.7, "ωB97M(2)": 3.3, "CCSD(T)": 3.1}, {"member": "WF6(OMe2) (L = OMe2, dimethyl ether)", "note": "It's within the check. In the lowest form found, OMe2 is only loosely held, over 1.3 times the sum of the covalent radii from the centre.", "ωB97M-V": 8.9, "PBE0-D3(BJ)": 7.5, "r²SCAN-D4": 8.5, "ωB97M(2)": 9.4, "CCSD(T)": 10.2}, {"member": "WF6(thf) (L = thf, tetrahydrofuran)", "note": "It's within the check.", "ωB97M-V": 24.7, "PBE0-D3(BJ)": 13.5, "r²SCAN-D4": 21.2, "ωB97M(2)": 22.9, "CCSD(T)": 17.6}, {"member": "WF6(SMe2) (L = SMe2, dimethyl sulfide)", "note": "It's within the check.", "ωB97M-V": 15.7, "PBE0-D3(BJ)": 17.4, "r²SCAN-D4": 22.2, "ωB97M(2)": 15.5, "CCSD(T)": 6.9}], "agreement": {"margin": 4.0, "all methods": {"on_each_member's_sign": {"agree": 9, "disagree": 0, "too_close_to_tell": 4}, "on_each_pair's_order": {"agree": 59, "disagree": 3, "too_close_to_tell": 16}}, "PBE0-D3(BJ) against ωB97M-V": {"on_each_member's_sign": {"agree": 9, "disagree": 0, "too_close_to_tell": 4}, "on_each_pair's_order": {"agree": 62, "disagree": 1, "too_close_to_tell": 15}, "mean_difference": -1.95, "mean_absolute_difference_as_percent_of_the_mean_size": 13.1, "mean_absolute_difference_in_changes_between_members_as_percent_of_their_mean_size": 17.4}, "r²SCAN-D4 against ωB97M-V": {"on_each_member's_sign": {"agree": 9, "disagree": 0, "too_close_to_tell": 4}, "on_each_pair's_order": {"agree": 64, "disagree": 0, "too_close_to_tell": 14}, "mean_difference": 0.462, "mean_absolute_difference_as_percent_of_the_mean_size": 5.8, "mean_absolute_difference_in_changes_between_members_as_percent_of_their_mean_size": 8.3}, "ωB97M(2) against ωB97M-V": {"on_each_member's_sign": {"agree": 9, "disagree": 0, "too_close_to_tell": 4}, "on_each_pair's_order": {"agree": 67, "disagree": 0, "too_close_to_tell": 11}, "mean_difference": 0.0769, "mean_absolute_difference_as_percent_of_the_mean_size": 3.2, "mean_absolute_difference_in_changes_between_members_as_percent_of_their_mean_size": 4.8}, "CCSD(T) against ωB97M-V": {"on_each_member's_sign": {"agree": 9, "disagree": 0, "too_close_to_tell": 4}, "on_each_pair's_order": {"agree": 64, "disagree": 0, "too_close_to_tell": 14}, "mean_difference": -3.08, "mean_absolute_difference_as_percent_of_the_mean_size": 13.9, "mean_absolute_difference_in_changes_between_members_as_percent_of_their_mean_size": 16.0}}}, {"quantity": "the length of the bond that breaks, in Å", "methods_and_checks": ["Relaxed in PBE0-D3(BJ), in the DFT code. On 33 measured gas-phase bond lengths, PBE0-D3(BJ) is off by a mean of 0.009 Å (0.5%), and passes the marks that were set beforehand."], "members": [{"member": "WF6(PMe3) (L = PMe3, trimethylphosphine)", "PBE0-D3(BJ)": 2.615}, {"member": "WF6(NH3) (L = NH3, ammine)", "PBE0-D3(BJ)": 2.268}, {"member": "WF6(NH2Me) (L = NH2Me, methylamine)", "PBE0-D3(BJ)": 2.284}, {"member": "WF6(NHMe2) (L = NHMe2, dimethylamine)", "PBE0-D3(BJ)": 2.328}, {"member": "WF6(NMe3) (L = NMe3, trimethylamine)", "PBE0-D3(BJ)": 2.449}, {"member": "WF6(thf) (L = thf, tetrahydrofuran)", "PBE0-D3(BJ)": 2.253}, {"member": "WF6(SMe2) (L = SMe2, dimethyl sulfide)", "PBE0-D3(BJ)": 2.719}]}]}